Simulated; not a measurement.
{"formula": "ErNiGa", "space_group": "Pnma", "property": "surface energy and work function", "of": {"face": "(1 0 0)", "termination": "Er, with Ga at 1.08 Å beneath it as cut"}, "method": {"name": "r²SCAN on a slab", "program": "our DFT code", "known_error": "In our r²SCAN tests, work functions were 0.2 eV too low on average and up to 0.7 (37 faces of 16 crystals), and five elements' mean surface energies within 21% of measurement; compounds' are untested."}, "notes": ["The slab has no spin, so any moment that Ni would take up at the face is left out.", "The surface stress is rough: in our test on one face of a metal, it went from 0.8 to 1.9 N/m with the mesh and the thickness.", "The cut breaks 19.6 Er–Ga (2.98 to 3.03 Å), 19.6 Er–Ni (3.07 to 3.24 Å), 13.1 Er–Er (3.47 to 3.55 Å) and 6.5 Ni–Ga (2.61 Å) bonds per nm², for the two new faces together.", "The slab is bare and stoichiometric. A learned potential (PET-OMat) chose its cut and starting positions, from which r²SCAN relaxed it. A reconstruction may have been missed, and no other thickness was tried.", "The remaining notes are on the crystal's structure and ground state.", "Er is calculated as trivalent, with its 4f electrons held in the core, so their moment and levels are left out. Its PAW file is pslibrary's, regenerated with an added f projector that was set by agreement with VASP."], "caution": "The crystal's structure or ground state is in some doubt; see the notes after the results.", "values": {"surface_energy_J_per_m2": 1.57, "work_function_eV": 2.84, "tensile_surface_stress_averaged_over_directions_N_per_m": 1.1, "outer_atoms_move_out_from_slab_middle_A": {"Er": -0.25}}, "structure": {"cell": {"a": 6.76, "b": 4.243, "c": 7.203}, "sites": [["Er", "4c", 0.0175, 0.25, 0.1967], ["Ni", "4c", 0.2915, 0.25, 0.9066], ["Ga", "4c", 0.1779, 0.25, 0.5788]], "relaxed_in": "r²SCAN", "starting_structure": "a calculated one from the Materials Project", "slab": {"atoms": 24, "thickness_A": 13.5, "surface_cell": {"a": 4.24, "b": 7.2, "gamma": 90.0}}}, "ground_state": {"method": "r²SCAN", "program": "our DFT code", "energy_above_hull_meV_per_atom": 0, "magnetic_order_without_4f_moments": "none"}, "notes_on_the_results": {"notes": ["The remaining notes are on the crystal's structure and ground state.", "Learned potentials relaxed some other structures of this formula and put them higher, and DFT didn't calculate them, so one may still be lower."]}, "run_times": {"this_property": ["The learned potential PET-OMat, first guess at the structure, which DFT may not use (12 atoms): 6 s on 4 vCPUs (Intel Xeon).", "The learned potential PET-OMat, screening and relaxations of candidate slabs, 3 runs (at most 112 atoms): from 64 s (1 face) to 4.8 min (13 faces) on 16 vCPUs (AMD EPYC), summing to 7.0 min.", "Our DFT code, r²SCAN relaxation in a fixed cell, 3 runs (cell with vacuum): from 33 s (24 atoms, 54 k-points, 5 steps) to 81 s (24 atoms, 45 k-points, 5 steps) on 16 vCPUs, summing to 2.9 min.", "Our DFT code, r²SCAN single point, 6 runs: from 26 s (24 atoms, 104 k-points, cell with vacuum) to 88 s (36 atoms, 78 k-points, cell with vacuum) on 16 vCPUs, summing to 4.6 min.", "Together these used 3.9 vCPU-hours.", "These runs were for 3 cuts of its faces together."]}}